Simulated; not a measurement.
{"formula": "Sr6HfO8", "space_group": "Fm-3m", "property": "Seebeck coefficient against doping and temperature", "of": {"carriers": "holes"}, "method": {"name": "Boltzmann equation at a constant relaxation time, on HSE06's bands with spin–orbit coupling, as our own script fitted them to its levels and r²SCAN's", "program": "The DFT code and BoltzTraP2 26.3.1"}, "notes": ["BoltzTraP2 interpolated the bands from 39 k-points that symmetry leaves distinct, and misses further points near the edges by about 3 meV.", "Each mass is that of one parabolic band with as many holes and the same conductivity or Seebeck coefficient.", "While one sign of carrier conducts, the coefficient depends on how the relaxation time changes with energy, and not on its length. The second set of values has scattering in proportion to the density of states, which in doped crystals missed measurements by more, nearly always falling short, and sometimes had the wrong sign.", "Doping only moves the Fermi level in the static crystal's bands, which is crude at 10²¹ per cm³. Phonon drag and polarons are left out, and whether the crystal can be so doped or so heated isn't calculated.", "The remaining notes are on the crystal's structure and ground state.", "The gap in r²SCAN is typically 20 to 30% too narrow, by our tests."], "caution": "Some of these results are doubtful; see the notes after them.", "structure": {"cell": {"a": 10.132}, "sites": [["Sr", "24d", 0, 0.25, 0.25], ["Hf", "4a", 0, 0, 0], ["O", "8c", 0.25, 0.25, 0.25], ["O", "24e", 0.2098, 0, 0]], "relaxed_in": "r²SCAN", "starting_structure": "a calculated one, made by putting other elements into a structure from the Materials Project or the Crystallography Open Database and relaxing it with the learned potential PET-OMat"}, "values": {"net_doping_per_cm3": [1e+18, 1e+19, 1e+20, 1e+21], "seebeck_coefficient_microvolt_per_K": {"300 K": [776, 578, 381, 192], "600 K": [840, 642, 444, 246], "900 K": [882, 684, 486, 288]}, "seebeck_coefficient_with_scattering_by_density_of_states_microvolt_per_K": {"300 K": [678, 480, 288, 130], "600 K": [791, 593, 396, 206], "900 K": [850, 651, 453, 259]}, "conductivity_over_relaxation_time_1e18_per_ohm_m_s": {"300 K": [0.008, 0.08, 0.8, 8.0], "600 K": [0.0061, 0.061, 0.61, 5.9], "900 K": [0.0049, 0.049, 0.48, 4.7]}, "fermi_level_below_the_valence_band_top_eV": {"300 K": [-0.16, -0.1, -0.04, 0.03], "600 K": [-0.39, -0.27, -0.15, -0.02], "900 K": [-0.63, -0.45, -0.28, -0.09]}, "conductivity_mass_in_electron_masses": {"300 K": [3.5, 3.5, 3.5, 3.5], "600 K": [4.6, 4.6, 4.6, 4.8], "900 K": [5.8, 5.8, 5.8, 6.0]}, "seebeck_mass_in_electron_masses": {"300 K": [8.9, 8.9, 9.0, 9.0], "600 K": [7.3, 7.3, 7.3, 7.1], "900 K": [6.8, 6.8, 6.8, 6.7]}, "highest_power_factor_over_relaxation_time_1e10_W_per_m_K2_s": {"300 K": 29, "600 K": 36, "900 K": 39}, "doping_at_that_power_factor_per_cm3": {"300 K": 1e+21, "600 K": 1e+21, "900 K": 1e+21}, "seebeck_coefficient_at_that_power_factor_microvolt_per_K": {"300 K": 192, "600 K": 246, "900 K": 288}, "gap_of_these_bands_eV": 5.08}, "ground_state": {"method": "r²SCAN", "program": "dft", "energy_above_hull_meV_per_atom": 24, "magnetic_order": "none"}, "notes_on_the_results": {"notes": ["The bands are r²SCAN's, corrected by a fit to HSE06's own levels at 33 k-points. Near the edges the fit misses a point that is left out of it by about 2 meV, on average.", "The bands have a gap of 5.08 eV, against a gap of 4.11 eV in r²SCAN with spin–orbit coupling.", "Within 0.3 eV of their top, the valence bands have maxima at Γ (one valley, shared by 2 bands), at X (one valley, 0.05 eV lower), at X (3 valleys, 0.06 eV lower), at Γ (one valley, 0.10 eV lower) and further off at other points. Valleys with a barrier of under 15 meV between them count as one.", "The highest power factor is sought among the dopings of 10¹⁷ to 10²¹ per cm³ that give the coefficient the carriers' own sign, and leave the Fermi level within 0.5 eV of the gap. At 300, 600 and 900 K it is still rising at one of those limits."], "on_the_method": {"known_error": "In our only tests with gaps over 1 eV in r²SCAN, on three oxides and TiCoSb, whose gaps reach 2.2 eV, it fell short of all 14 measured coefficients, typically by a third."}}, "run_times": {"this_property": ["r²SCAN+SOC single point with band energies, 3 runs (15 atoms, 4×4×4 k-mesh): from 9 s (bands at 3 k-points) to 30 s (bands at 53 k-points) on 16 vCPUs (AMD EPYC), summing to 54 s.", "r²SCAN+SOC single point with band energies (15 atoms, 4×4×4 k-mesh, bands at 2 k-points): 23 s on 4 vCPUs (AMD EPYC).", "Gaussian-process model of a hybrid's correction to the bands, 3 runs: 1 to 2 s each on 4 vCPUs (AMD EPYC), summing to 4 s.", "HSE06+SOC single point with band energies, 2 runs (15 atoms, 16 k-points, light settings): 2.1 min (bands at 12 k-points) and 3.2 min (bands at 18 k-points) on 16 vCPUs (AMD EPYC).", "BoltzTraP2, band interpolation and Boltzmann transport (15 atoms, 19 bands, 39 irreducible k-points): 7 s on 4 vCPUs (AMD EPYC).", "BoltzTraP2, band interpolation and search for valleys (15 atoms, 19 bands, 39 irreducible k-points): 3 s on 4 vCPUs (AMD EPYC).", "Together these used 1.7 vCPU-hours."]}}